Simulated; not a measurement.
{"formula": "Zn2GeO4", "space_group": "R-3", "property": "the gap in a hybrid whose exact exchange follows the crystal's screening at every distance", "method": {"name": "a range-separated dielectric-dependent hybrid, starting from the crystal as relaxed in r²SCAN", "program": "dft", "run_in": "DD-RSH-CAM with spin–orbit coupling", "in_general": "DD-RSH-CAM (Chen et al., 2018, Phys. Rev. Materials 2, 073803) has full exact exchange at short range, and at long range a share 1/ε∞, by r²SCAN. Elements beyond Ni bring spin–orbit coupling, except beside some lanthanides. Zero-point motion is omitted. On 37 semiconductors without O or Cu, at measured cells, its mean error was 0.16 eV, and plain HSE06's 0.22. Many oxides' gaps are 0.5 to 1 eV too wide. The DFT code gives the permittivity, the screening and the levels. Our own scripts fit the range, and find the band edges, taking levels between the k-mesh's points from a like hybrid of shorter range."}, "notes": ["The DFT code calculated the crystal as relaxed in r²SCAN, with no atom moved, and made its orbitals self-consistent in the dielectric-dependent hybrid DD-RSH-CAM. Here its share of exact exchange falls from 100% at short range to 30.4% at long range, and the rest is PBE's. The share is half way down when two electrons are 0.36 Å apart."], "values": {"band_gap_by_DD-RSH-CAM_in_eV": 6.22, "excess_of_the_least_direct_gap_over_the_band_gap_by_DD-RSH-CAM_in_eV": 0, "electronic_permittivity_by_r²SCAN": 3.29, "inverse_range_of_the_screening_in_Å⁻¹": 1.33}, "structure": {"cell": {"a": 14.249, "c": 9.516}, "sites": [["Zn", "18f", 0.0215, 0.2117, 0.0843], ["Zn", "18f", 0.0243, 0.2152, 0.4172], ["Ge", "18f", 0.0196, 0.2143, 0.7498], ["O", "18f", 0.0027, 0.3279, 0.7485], ["O", "18f", 0.0842, 0.2088, 0.9037], ["O", "18f", 0.0877, 0.2106, 0.5976], ["O", "18f", 0.1015, 0.2142, 0.2501]], "relaxed_in": "r²SCAN", "starting_structure": "a measured one from the Crystallography Open Database"}, "notes_on_the_results": {"notes": ["The share at long range is the inverse of the electronic permittivity, which by perturbation theory in r²SCAN is 3.29, the mean of the principal values 3.25, 3.25 and 3.38.", "The inverse range, μ = 1.33 Å⁻¹, is fitted to the screening, as calculated at 1276 wavevectors in the random-phase approximation on r²SCAN's bands.", "Band gap in DD-RSH-CAM, with spin–orbit coupling: 6.22 eV, direct, at Γ. Without the coupling the band gap is 6.23 eV. The change that the coupling makes was found on a coarser k-mesh."]}, "run_times": {"this_calculation": ["r²SCAN DFPT permittivity and Born charges with their ground state (42 atoms, 3×3×3 k-mesh, further k-points of its own for the field's response): 69 s on 16 vCPUs (AMD EPYC).", "RPA@r²SCAN dielectric matrix at one q-point with its ground state (42 atoms, 1 k-point, 2,327 empty bands, 100 eV screening cutoff): 48 s on 16 vCPUs (AMD EPYC).", "DD-RSH-CAM single point, 2 runs (42 atoms): 2.0 min (2×2×2 k-mesh) and 3.5 min (3×3×3 k-mesh) on 16 vCPUs (AMD EPYC).", "DD-RSH-CAM's screened stand-in single point with band energies (42 atoms, 3×3×3 k-mesh, bands at 3 k-points): 3.0 min on 32 vCPUs (AMD EPYC).", "r²SCAN+SOC single point with band energies (42 atoms, 3×3×3 k-mesh, with a search for the band edges over many further k-points): 28 s on 16 vCPUs (AMD EPYC).", "DD-RSH-CAM+SOC single point (42 atoms, 2×2×2 k-mesh): 8.8 min on 32 vCPUs (AMD EPYC).", "Together these used 8.4 vCPU-hours."]}}